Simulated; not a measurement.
{"formula": "La2Zn4InSi3", "space_group": "P-4m2", "property": "relaxed structure and formation energy", "method": {"name": "r²SCAN", "program": "dft", "known_error": "On alloys and other crystals with few anions or none in our tests, it missed measured formation enthalpies by 0.05 eV per atom and volumes by 1.5% on average. Its competing phases and elements may have used any of our builds. Put on one zero, their energies agreed within 0.13 meV per atom in nine of ten, but about one magnetic run in fifty ended in another state."}, "notes": ["A learned potential took the relaxation's first steps, and DFT finished it. No distortion of lower symmetry was looked for, except any that an order of spins or orbitals brings, so the crystal may be unstable against one.", "The hull is built from a list of measured and predicted phases of these elements, in the same method. Most of those were relaxed by a learned potential and then loosely by DFT, which in a few left the potential's cell as it was.", "The states at the Fermi level are averaged over about 0.1 eV.", "A label such as Zn1 counts that element's sites, in the structure's order.", "Our list of phases has no other structure of this formula, so none was compared."], "structure": {"cell": {"a": 4.36, "c": 10.346}, "sites": [["La", "2g", 0, 0.5, 0.2436], ["Zn", "1a", 0, 0, 0], ["Zn", "1b", 0.5, 0.5, 0], ["Zn", "2g", 0, 0.5, 0.6411], ["In", "1c", 0.5, 0.5, 0.5], ["Si", "1d", 0, 0, 0.5], ["Si", "2g", 0, 0.5, 0.8726]], "relaxed_in": "r²SCAN", "before_relaxation": {"source": "a calculated one from the Alexandria database", "space_group": "P-4m2", "cell": {"a": 4.358, "c": 10.499}, "sites": [["La", "2g", 0, 0.5, 0.2442], ["Zn", "1a", 0, 0, 0], ["Zn", "1b", 0.5, 0.5, 0], ["Zn", "2g", 0, 0.5, 0.6424], ["In", "1c", 0.5, 0.5, 0.5], ["Si", "1d", 0, 0, 0.5], ["Si", "2g", 0, 0.5, 0.8716]]}}, "values": {"formation_energy_eV_per_atom": -0.444, "energy_above_hull_meV_per_atom": 60, "cohesive_energy_eV_per_atom": 3.46, "band_gap_eV": 0.0, "states_at_fermi_level_per_eV_per_atom": 0.28, "unenhanced_sommerfeld_coefficient_mJ_per_K2_per_mol_of_atoms": 0.66, "density_g_per_cm3": 6.23, "volume_Å3_per_atom": 19.67, "magnetic_order": "none", "dimensions_of_bonding": 3, "is_polar": false, "nearest_neighbours_Å": {"Zn–Si": 2.39, "Zn–In": 2.62, "La–Zn": 3.31}, "neighbours": {"La": "8 Zn (4 at 3.31 and 4 at 3.33 Å), 6 Si (4 at 3.31 and 2 at 3.43 Å) and 2 In at 3.43 Å [1 more Si at 3.84 Å]", "Zn1 and Zn2": "4 Si at 2.55 Å, 4 Zn at 3.08 Å and 4 La at 3.33 Å", "Zn3": "3 Si (1 at 2.39 and 2 at 2.62 Å), 2 In at 2.62 Å and 4 La at 3.31 Å", "In": "4 Zn at 2.62 Å, 4 Si at 3.08 Å and 4 La at 3.43 Å [distorted cuboctahedron]", "Si1": "4 Zn at 2.62 Å, 4 In at 3.08 Å and 4 La at 3.43 Å [distorted cuboctahedron]", "Si2": "5 Zn (1 at 2.39 and 4 at 2.55 Å) and 4 La at 3.31 Å [1 more La at 3.84 Å]"}, "lowest_mixture_of_other_formulas": [{"formula": "La2Zn6Si3", "space_group": "P-62m", "share_of_atoms": 0.681, "formation_energy_eV_per_atom": -0.476, "structure_is_by_analogy": true}, {"formula": "LaIn3", "space_group": "P6_3/mmc", "share_of_atoms": 0.133, "formation_energy_eV_per_atom": -0.598, "structure_is_by_analogy": true}, {"formula": "La3Zn2Si4", "space_group": "C2/m", "share_of_atoms": 0.129, "formation_energy_eV_per_atom": -0.773, "structure_is_from": "Alexandria"}, {"formula": "Si", "share_of_atoms": 0.057}], "energy_above_that_mixture_meV_per_atom": 60}, "notes_on_the_results": {"notes": ["The formation energy is relative to double hcp La, hcp Zn, tetragonal In and diamond Si.", "No lower state came from starting with parallel spins."]}, "run_times": {"relaxation_and_ground_state": ["The learned potential PET-MAD, first guess at the structure, which DFT may not use (10 atoms): 11 s on 4 vCPUs (AMD EPYC).", "r²SCAN single point, 5 runs (10 atoms): from 10 s (192 k-points, light settings) to 19 s (192 k-points, spin-polarised, light settings) on 4 vCPUs, summing to 79 s.", "r²SCAN relaxation (10 atoms, 196 k-points, 6 steps): 30 s on 4 vCPUs (AMD EPYC).", "r²SCAN relaxation (10 atoms, 432 k-points, 5 steps): 14 s on 16 vCPUs (AMD EPYC).", "r²SCAN single point with band energies (10 atoms, 256 k-points, bands at 115 k-points): 10 s on 16 vCPUs (AMD EPYC).", "Together these used 14 vCPU-minutes."]}}